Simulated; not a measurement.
{"formula": "MgFe2Al10", "space_group": "Cmcm", "property": "Bader charges", "method": {"name": "r²SCAN, with Bader's analysis of an all-electron density by linearised augmented plane waves (LAPW), on the structure that was relaxed by PAW", "program": "The DFT code, after a first analysis in the DFT code", "known_error": "LAPW is used since a transition metal here has several Al neighbours, and the boundary between them is sensitive to the density near Al. We give no figure for LAPW's own error, and these values are for one functional, one volume and one k-mesh, and for its default basis. The DFT code warns that the density near some atoms is so flat that even a small error or strain could create a maximum there, and change an atom's charge by over 1 e."}, "notes": ["Sites are numbered by element in the order of the structure's list, and are given only where an element's atoms differ by 0.05 e or more.", "A Bader charge is not an oxidation state: in a salt it's usually smaller, and in an alloy it also counts how the atoms share the space.", "Our own script averages the atoms' charges, and gives any maximum of the density on a bond between two like atoms of a non-metal or metalloid to those atoms.", "Electrons between the atoms, as in an electride, count as an atom's unless the density has a maximum there.", "The remaining notes are on the crystal's structure and ground state.", "r²SCAN puts the magnetic metals Cr, Fe and Co too low in energy beside many of their compounds, so one that has been made can seem unstable, most of all where that element is among its competing phases.", "r²SCAN can give a metal moments that are too large, or that the real one lacks, and can choose the wrong order."], "values": {"mean_charges_e": {"Mg": 1.62, "Fe": -4.28, "Al": 0.69}, "charges_of_unlike_sites_e": {"Al1": 0.98, "Al2": 0.49, "Al3": 0.7, "Al4": 0.53, "Al5": 0.77}, "mean_basin_volumes_Å3": {"Mg": 6.4, "Fe": 30.6, "Al": 13.0}}, "structure": {"cell": {"a": 8.895, "b": 10.054, "c": 8.824}, "sites": [["Mg", "4c", 0, 0.1304, 0.25], ["Fe", "8d", 0.25, 0.25, 0], ["Al", "8e", 0.2305, 0, 0], ["Al", "8f", 0, 0.1474, 0.5943], ["Al", "8f", 0, 0.3723, 0.0407], ["Al", "8g", 0.1541, 0.6277, 0.25], ["Al", "8g", 0.2214, 0.3591, 0.25]], "relaxed_in": "r²SCAN", "starting_structure": "a calculated one from the Alexandria database"}, "ground_state": {"method": "r²SCAN", "program": "dft", "energy_above_hull_meV_per_atom": 25, "magnetic_order": "antiferromagnetic"}, "notes_on_the_results": {"notes": ["No other run in this record confirms LAPW's figures.", "The LAPW run was spin-polarised, and its cell of 52 atoms ended with an absolute magnetisation of 13.51 μB, for the first analysis's 13.18."]}, "run_times": {"this_property": ["r²SCAN single point with Bader charges (52 atoms, 120 k-points, spin-polarised): 5.8 min on 16 vCPUs (AMD EPYC).", "r²SCAN all-electron LAPW single point with Bader charges (52 atoms, 120 k-points, spin-polarised): 12 min on 16 vCPUs (Intel Xeon).", "Together these used 4.8 vCPU-hours."]}}